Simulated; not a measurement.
{"formula": "C11H14N4O5", "space_group": "P-1", "property": "electric field gradients and quadrupole couplings", "method": {"name": "r²SCAN+rVV10", "program": "dft", "known_error": "In our tests on 74 crystals, 83 quadrupole couplings of various elements lay typically 10% from the measured ones, and within 25% four times in five, though small ones can be far off."}, "notes": ["The gradients are for atoms at rest. Vzz is the tensor's principal value of largest size. A coupling is the size of eQVzz/h, for the isotope's tabulated quadrupole moment Q (Stone, IAEA, INDC(NDS)-0833, 2021). A site's number counts its element's sites in the structure's order.", "Our tests had no ²H, and no ¹⁴N in a molecule. Where water or a CH₃, NH₃ or NH₄ group turns, a measured coupling is an average, and can be far smaller.", "The remaining notes are on the crystal's structure and ground state.", "In a crystal of molecules, the gap in r²SCAN+rVV10 was typically 35 to 45% narrower than by G₀W₀ in our tests."], "caution": "Some of these results are doubtful; see the notes after them.", "structure": {"cell": {"a": 8.016, "b": 8.234, "c": 10.452, "alpha": 103.13, "beta": 88.82, "gamma": 120.71}, "sites": [["C", "2i", 0.0669, 0.3392, 0.4007], ["C", "2i", 0.0682, 0.8286, 0.43], ["C", "2i", 0.1091, 0.7082, 0.6541], ["C", "2i", 0.1357, 0.6737, 0.7844], ["C", "2i", 0.1829, 0.0066, 0.8815], ["C", "2i", 0.1969, 0.8539, 0.8951], ["C", "2i", 0.2234, 0.3301, 0.9581], ["C", "2i", 0.2842, 0.3325, 0.5562], ["C", "2i", 0.2764, 0.8662, 0.0216], ["C", "2i", 0.2787, 0.8191, 0.5921], ["C", "2i", 0.3209, 0.1918, 0.1032], ["H", "2i", 0.001, 0.549, 0.8025], ["H", "2i", 0.1156, 0.2729, 0.873], ["H", "2i", 0.2003, 0.4211, 0.3581], ["H", "2i", 0.125, 0.0092, 0.7897], ["H", "2i", 0.1793, 0.3928, 0.0449], ["H", "2i", 0.2694, 0.2486, 0.6266], ["H", "2i", 0.2484, 0.636, 0.7851], ["H", "2i", 0.3744, 0.4876, 0.6047], ["H", "2i", 0.363, 0.9561, 0.4387], ["H", "2i", 0.3632, 0.4437, 0.9375], ["H", "2i", 0.3509, 0.2931, 0.4724], ["H", "2i", 0.3963, 0.0556, 0.208], ["H", "2i", 0.4027, 0.7431, 0.1983], ["H", "2i", 0.4344, 0.5903, 0.2343], ["O", "2i", 0.055, 0.8898, 0.3364], ["O", "2i", 0.2976, 0.7378, 0.0465], ["O", "2i", 0.3791, 0.3393, 0.1942], ["O", "2i", 0.4568, 0.7203, 0.2703], ["O", "2i", 0.4482, 0.8694, 0.6306], ["N", "2i", 0.0904, 0.2851, 0.5095], ["N", "2i", 0.239, 0.1697, 0.9814], ["N", "2i", 0.2443, 0.8692, 0.4832], ["N", "2i", 0.3325, 0.0368, 0.1175]], "relaxed_in": "r²SCAN+rVV10", "starting_structure": "a measured one from the Crystallography Open Database"}, "values": {"sites": {"C1": {"Vzz_1e21_V_per_m2": -3.41, "asymmetry": 0.69}, "C2": {"Vzz_1e21_V_per_m2": 2.04, "asymmetry": 0.8}, "C3": {"Vzz_1e21_V_per_m2": -0.79, "asymmetry": 0.99}, "C4": {"Vzz_1e21_V_per_m2": 1.14, "asymmetry": 0.95}, "C5": {"Vzz_1e21_V_per_m2": -3.49, "asymmetry": 0.6}, "C6": {"Vzz_1e21_V_per_m2": 0.93, "asymmetry": 0.87}, "C7": {"Vzz_1e21_V_per_m2": 4.04, "asymmetry": 0.11}, "C8": {"Vzz_1e21_V_per_m2": 4.09, "asymmetry": 0.18}, "C9": {"Vzz_1e21_V_per_m2": 3.06, "asymmetry": 0.95}, "C10": {"Vzz_1e21_V_per_m2": 3.14, "asymmetry": 0.85}, "C11": {"Vzz_1e21_V_per_m2": 2.04, "asymmetry": 0.67}, "H1": {"Vzz_1e21_V_per_m2": 2.66, "asymmetry": 0.03, "isotope": "2H", "quadrupole_coupling_size_MHz": 0.184, "highest_NQR_line_MHz": 0.139}, "H2": {"Vzz_1e21_V_per_m2": 2.65, "asymmetry": 0.1, "isotope": "2H", "quadrupole_coupling_size_MHz": 0.183, "highest_NQR_line_MHz": 0.142}, "H3": {"Vzz_1e21_V_per_m2": 2.7, "asymmetry": 0.1, "isotope": "2H", "quadrupole_coupling_size_MHz": 0.187, "highest_NQR_line_MHz": 0.145}, "H4": {"Vzz_1e21_V_per_m2": 2.71, "asymmetry": 0.09, "isotope": "2H", "quadrupole_coupling_size_MHz": 0.187, "highest_NQR_line_MHz": 0.145}, "H5": {"Vzz_1e21_V_per_m2": 2.85, "asymmetry": 0.06, "isotope": "2H", "quadrupole_coupling_size_MHz": 0.197, "highest_NQR_line_MHz": 0.15}, "H6": {"Vzz_1e21_V_per_m2": 2.76, "asymmetry": 0.06, "isotope": "2H", "quadrupole_coupling_size_MHz": 0.191, "highest_NQR_line_MHz": 0.146}, "H7": {"Vzz_1e21_V_per_m2": 2.68, "asymmetry": 0.04, "isotope": "2H", "quadrupole_coupling_size_MHz": 0.185, "highest_NQR_line_MHz": 0.141}, "H8": {"Vzz_1e21_V_per_m2": 2.69, "asymmetry": 0.08, "isotope": "2H", "quadrupole_coupling_size_MHz": 0.186, "highest_NQR_line_MHz": 0.143}, "H9": {"Vzz_1e21_V_per_m2": 2.55, "asymmetry": 0.23, "isotope": "2H", "quadrupole_coupling_size_MHz": 0.176, "highest_NQR_line_MHz": 0.142}, "H10": {"Vzz_1e21_V_per_m2": 2.76, "asymmetry": 0.07, "isotope": "2H", "quadrupole_coupling_size_MHz": 0.191, "highest_NQR_line_MHz": 0.146}, "H11": {"Vzz_1e21_V_per_m2": 2.71, "asymmetry": 0.08, "isotope": "2H", "quadrupole_coupling_size_MHz": 0.188, "highest_NQR_line_MHz": 0.144}, "H12": {"Vzz_1e21_V_per_m2": 2.92, "asymmetry": 0.18, "isotope": "2H", "quadrupole_coupling_size_MHz": 0.202, "highest_NQR_line_MHz": 0.161}, "H13": {"Vzz_1e21_V_per_m2": 3.64, "asymmetry": 0.13, "isotope": "2H", "quadrupole_coupling_size_MHz": 0.251, "highest_NQR_line_MHz": 0.197}, "H14": {"Vzz_1e21_V_per_m2": 3.86, "asymmetry": 0.12, "isotope": "2H", "quadrupole_coupling_size_MHz": 0.267, "highest_NQR_line_MHz": 0.208}, "O1": {"Vzz_1e21_V_per_m2": -13.5, "asymmetry": 0.54, "isotope": "17O", "quadrupole_coupling_size_MHz": 8.37, "highest_NQR_line_MHz": 2.39}, "O2": {"Vzz_1e21_V_per_m2": -14.0, "asymmetry": 0.38, "isotope": "17O", "quadrupole_coupling_size_MHz": 8.64, "highest_NQR_line_MHz": 2.52}, "O3": {"Vzz_1e21_V_per_m2": -13.2, "asymmetry": 0.64, "isotope": "17O", "quadrupole_coupling_size_MHz": 8.17, "highest_NQR_line_MHz": 2.3}, "O4": {"Vzz_1e21_V_per_m2": -13.3, "asymmetry": 0.86, "isotope": "17O", "quadrupole_coupling_size_MHz": 8.26, "highest_NQR_line_MHz": 2.23}, "O5": {"Vzz_1e21_V_per_m2": -13.1, "asymmetry": 0.61, "isotope": "17O", "quadrupole_coupling_size_MHz": 8.11, "highest_NQR_line_MHz": 2.29}, "N1": {"Vzz_1e21_V_per_m2": -6.73, "asymmetry": 0.09, "Vzz_axis": "at 87° to its shortest bond (to C)", "isotope": "14N", "quadrupole_coupling_size_MHz": 3.32, "highest_NQR_line_MHz": 2.57}, "N2": {"Vzz_1e21_V_per_m2": -6.87, "asymmetry": 0.07, "Vzz_axis": "at 89° to its shortest bond (to C)", "isotope": "14N", "quadrupole_coupling_size_MHz": 3.39, "highest_NQR_line_MHz": 2.6}, "N3": {"Vzz_1e21_V_per_m2": -5.35, "asymmetry": 0.66, "Vzz_axis": "at 89° to the line to its nearest atom, an H", "isotope": "14N", "quadrupole_coupling_size_MHz": 2.64, "highest_NQR_line_MHz": 2.42}, "N4": {"Vzz_1e21_V_per_m2": -5.94, "asymmetry": 0.43, "Vzz_axis": "at 90° to the line to its nearest atom, an H", "isotope": "14N", "quadrupole_coupling_size_MHz": 2.94, "highest_NQR_line_MHz": 2.52}}}, "ground_state": {"method": "r²SCAN+rVV10", "program": "dft", "energy_above_hull_meV_per_atom": 147, "magnetic_order": "none"}, "notes_on_the_results": {"notes": ["By Löwdin's projections, N1's p orbital along the axis of Vzz holds 1.51 electrons, and the two across it 1.19 each on average; N2's p orbital along the axis of Vzz holds 1.52 electrons, and the two across it 1.19 each on average; N4's p orbital along the axis of Vzz holds 1.54 electrons, and the two across it 1.25 each on average. These counts move charge from anions to cations, so they compare only between sites with like neighbours, and to about 0.03 electron. In our tests such counts followed large changes of a gradient, but not always those of about 10%.", "Where the asymmetry is near 1, Vzz's sign and axis say little.", "The remaining notes are on the crystal's structure and ground state.", "The crystal's relaxation moved far from the starting structure.", "Its volume ends 8% smaller than in the measured structure from which it began. The calculation leaves out thermal and zero-point expansion."]}, "run_times": {"this_property": ["r²SCAN+rVV10 single point with electric field gradients (68 atoms, 80 k-points): 56 s on 16 vCPUs (Intel Xeon).", "r²SCAN+rVV10 single point (68 atoms, 80 k-points): 75 s on 16 vCPUs (Intel Xeon).", "Together these used 35 vCPU-minutes."]}}